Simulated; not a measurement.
{"reaction": "Cr(CO)5(PMe3) → Cr(CO)4(PMe3) + CO", "what": "Loss of CO from pentacarbonyl(trimethylphosphine)chromium as a neutral molecule, in the gas", "ligands": {"CO": "carbonyl", "PMe3": "trimethylphosphine"}, "about": "Each species is calculated as one uncharged molecule in vacuum, in its lowest form found, whatever its form in a real solid, liquid or vapour. Molecules are chosen to fill series, and some have never been made.", "series": ["Loss of CO from M(CO)5(PMe3) as a neutral molecule, in the gas", "Loss of CO from Cr(CO)5Z (Z neutral) as a neutral molecule, in the gas"], "method": {"program": "The DFT code, in Gaussian basis sets, with all electrons and scalar relativity (X2C).", "structures": "Shapes, conformers and spins were searched with the learned potential OrbMol-v2. The lowest few of each spin were then relaxed in PBE0-D3(BJ), which also gave the harmonic vibrations. That used x2c-TZVPPall on C and H, and the energies' basis on other atoms.", "energies": "Single points on those structures, each with a search for lower electronic states, in x2c-TZVPPall (quadruple zeta from K on) with added diffuse functions, and with no counterpoise correction. Open shells are unrestricted, and so is a singlet where that lowers it. Each species has the spin that is lowest in ωB97M-V, which is the main method. ωB97M(2) is a double hybrid. Its second-order term can fail badly for a partly filled d shell, above all in the first row.", "CCSD(T)": "On restricted Hartree–Fock orbitals, in x2c-TZVPPall, plus MP2's change on going to x2c-QZVPPall with added diffuse functions. Hf to Hg instead have cc-pwCVTZ-PP and cc-pwCVQZ-PP, with core potentials. The valence is correlated, with any shells just under it, and the rest is frozen. It isn't extrapolated to a complete basis.", "thermal_terms": "An ideal gas at 1 bar, of rigid rotors with PBE0-D3(BJ)'s unscaled harmonic vibrations. The entropy of modes under about 100 cm⁻¹ is damped by Grimme's formula. Only one conformer counts, so entropies and free energies of floppy molecules are rough. All the methods share these terms, and the spin–orbit shift.", "charges_and_bond_orders": "Intrinsic charges and spin populations come from the DFT code's own form of intrinsic atomic orbitals, and bond orders are Wiberg–Mayer indices in similar orbitals.", "spin_orbit_coupling": "Only degenerate radicals' first-order lowering is counted, from their PBE0 orbitals, or for a free atom from the DFT code's built-in PBE atom."}, "check_against_measurements": "On 25 measured binding enthalpies of neutral ligands (mostly CO on transition metals, and amines and ethers on group 13), ωB97M-V is off by a mean of 13 kJ/mol (12%), and misses the marks that were set beforehand. Its changes between like molecules are 52% off, and 23 of the 27 clear ones have the right sign. The other methods' mean errors are PBE0-D3(BJ) 14% (a miss), r²SCAN-D4 17% (a miss), ωB97M(2) 27% (a miss), CCSD(T) 9.9% on 18. CCSD(T)'s leaves out 2 cases with a free Cu atom or opposed spins, withheld by a rule made after this check showed that such values can be far off.", "check_of_the_search": "Of 139 random reactions that were searched again, with 2.5 times the effort and other random starts, 0 of 263 species and 2 of 32 saddles came out over 4 kJ/mol lower. The largest fall in a barrier was 41 kJ/mol (13%). The reaction enthalpies moved by a mean of 0.1 kJ/mol (0.04%). That leaves out 1 whose repeat hadn't ended.", "doubts": ["Some of these results are doubtful; see the notes after them."], "products_less_reactants": {"enthalpy_at_298_K_kJ_per_mol": {"ωB97M-V": 168.5, "PBE0-D3(BJ)": 191.7, "r²SCAN-D4": 196.3, "ωB97M(2)": 194.3, "CCSD(T)": 182.4}, "agreement": "The 5 values agree on its sign. They span 28 kJ/mol, or 17% of ωB97M-V's.", "its_parts_kJ_per_mol": {"ωB97M-V electronic energy": 176.4, "spin–orbit shift": 0.0, "PBE0-D3(BJ) zero-point energy": -11.4, "heating to 298 K": 3.5}, "PBE0-D3(BJ)_entropy_at_298_K_J_per_mol_K": 154, "ωB97M-V_Gibbs_energy_at_1_bar_kJ_per_mol": {"298 K": 122, "500 K": 91, "700 K": 59}, "D3(BJ)_dispersion's_part_of_PBE0's_value_kJ_per_mol": 15.1}, "the_broken_bond_in_PBE0-D3(BJ)": {"ligand": "CO", "distances_Å": {"Cr–C": 1.875}, "bond_order": 0.81, "relaxed_force_constant_N_per_m": 257, "ligand's_intrinsic_charge_e": -0.12, "ligand's_Bader_charge_e": -0.26, "electronic_energy_to_part_the_unrelaxed_fragments_kJ_per_mol": 209, "their_relaxation_afterwards_kJ_per_mol": {"the rest": -7, "the ligand": -2}}, "ceilings_on_the_rate": {"method": "A rough ceiling, as no path was searched: the equilibrium constant, times the rate at which the two products would rejoin if every collision of hard spheres 5 Å across did so, and at most kT/h. A barrier to rejoining, a change of spin or the need to line up makes the real rate lower, perhaps by powers of ten. It's the forward rate alone, in the high-pressure limit, so a small molecule at a reactor's pressure can be far slower, and a surface far faster. The rates aren't checked against measurements, and an error of 10 kJ/mol changes one 8-fold at 300 °C. The methods share their entropies, whose error can be tenfold too, and isn't in the spread.", "200 °C": {"log10_of_the_rate_per_s": {"ωB97M-V": -0.6, "PBE0-D3(BJ)": -3.2, "r²SCAN-D4": -3.7, "ωB97M(2)": -3.4, "CCSD(T)": -2.1}, "spread_across_methods_in_powers_of_ten": 3.1, "in_ωB97M-V": {"set_by": "the products' parting", "ΔH_kJ_per_mol": 168, "log10_of_the_prefactor_of_exp(−ΔH/RT)_per_s": 17.9}}, "300 °C": {"log10_of_the_rate_per_s": {"ωB97M-V": 2.6, "PBE0-D3(BJ)": 0.5, "r²SCAN-D4": 0.1, "ωB97M(2)": 0.3, "CCSD(T)": 1.4}, "spread_across_methods_in_powers_of_ten": 2.5, "in_ωB97M-V": {"set_by": "the products' parting", "ΔH_kJ_per_mol": 167, "log10_of_the_prefactor_of_exp(−ΔH/RT)_per_s": 17.8}}, "400 °C": {"log10_of_the_rate_per_s": {"ωB97M-V": 4.9, "PBE0-D3(BJ)": 3.1, "r²SCAN-D4": 2.7, "ωB97M(2)": 2.9, "CCSD(T)": 3.8}, "spread_across_methods_in_powers_of_ten": 2.2, "in_ωB97M-V": {"set_by": "the products' parting", "ΔH_kJ_per_mol": 166, "log10_of_the_prefactor_of_exp(−ΔH/RT)_per_s": 17.8}}}, "species": [{"species": "Cr(CO)5(PMe3)", "name": "pentacarbonyl(trimethylphosphine)chromium", "formula": "C8H9CrO5P", "spin": "singlet", "spins_tried": ["singlet", "triplet", "quintet"], "starts_relaxed": {"by the learned potential": 34, "by DFT, until clearly higher": 3}, "in_PBE0-D3(BJ)": {"bonds_to_the_centre": [{"ligand": "CO", "count": 1, "distances_Å": {"Cr–C": 1.853}, "bond_order": 0.88, "relaxed_force_constant_N_per_m": 283, "ligand's_intrinsic_charge_e": -0.1}, {"ligand": "CO", "count": 4, "distances_Å": {"Cr–C": 1.873}, "bond_order": 0.81, "relaxed_force_constant_N_per_m": 259, "ligand's_intrinsic_charge_e": -0.13}, {"ligand": "PMe3", "count": 1, "distances_Å": {"Cr–P": 2.339}, "bond_order": 0.45, "relaxed_force_constant_N_per_m": 147, "ligand's_intrinsic_charge_e": 0.33}], "angles_degrees": {"C–Cr–C": [89, 90, 91, 178], "C–Cr–P": [87, 88, 90, 91, 178]}, "centre's_charge_e": {"intrinsic": 0.26, "Bader": 1.09}, "dipole_moment_D": 5.57, "highest_filled_level_eV": -6.53, "orbital_gap_eV": 5.62, "zero_point_energy_kJ_per_mol": 416.9, "entropy_at_298_K_J_per_mol_K": 585, "strongest_harmonic_infrared_bands_[cm⁻¹,km/mol]": [[708, 288], [731, 222], [2050, 3702], [2067, 920], [2160, 239]], "atoms_Å": "Cr 0.000 0.000 0.000; C -1.365 -0.702 1.039; O -2.205 -1.131 1.684; C 1.226 -0.259 1.392; O 1.981 -0.421 2.236; C -0.374 1.729 0.612; O -0.594 2.792 0.974; C -1.182 0.246 -1.433; O -1.901 0.390 -2.310; C 0.418 -1.700 -0.670; O 0.674 -2.734 -1.084; C 2.894 -0.199 -2.057; P 1.731 0.949 -1.255; C 1.227 2.020 -2.638; C 2.854 2.041 -0.326; H 2.355 -0.841 -2.753; H 3.672 0.344 -2.596; H 3.357 -0.834 -1.300; H 0.643 1.443 -3.356; H 0.598 2.827 -2.260; H 2.096 2.447 -3.141; H 3.623 2.457 -0.979; H 3.331 1.479 0.477; H 2.284 2.856 0.120"}}, {"species": "Cr(CO)4(PMe3)", "name": "tetracarbonyl(trimethylphosphine)chromium", "formula": "C7H9CrO4P", "spin": "singlet", "spins_tried": ["singlet", "triplet", "quintet"], "starts_relaxed": {"by the learned potential": 56, "by DFT, until clearly higher": 8}, "in_PBE0-D3(BJ)": {"bonds_to_the_centre": [{"ligand": "CO", "count": 2, "distances_Å": {"Cr–C": 1.874}, "bond_order": 0.85, "relaxed_force_constant_N_per_m": 245, "ligand's_intrinsic_charge_e": -0.15}, {"ligand": "CO", "count": 1, "distances_Å": {"Cr–C": 1.803}, "bond_order": 1.13, "relaxed_force_constant_N_per_m": 323, "ligand's_intrinsic_charge_e": -0.17}, {"ligand": "CO", "count": 1, "distances_Å": {"Cr–C": 1.851}, "bond_order": 0.93, "relaxed_force_constant_N_per_m": 273, "ligand's_intrinsic_charge_e": -0.13}, {"ligand": "PMe3", "count": 1, "distances_Å": {"Cr–P": 2.339}, "bond_order": 0.46, "relaxed_force_constant_N_per_m": 131, "ligand's_intrinsic_charge_e": 0.28}], "angles_degrees": {"C–Cr–C": [89, 90, 91, 178], "C–Cr–P": [90, 92, 177]}, "centre's_charge_e": {"intrinsic": 0.32, "Bader": 1.07}, "dipole_moment_D": 6.52, "highest_filled_level_eV": -6.13, "orbital_gap_eV": 3.58, "zero_point_energy_kJ_per_mol": 392.1, "entropy_at_298_K_J_per_mol_K": 541, "strongest_harmonic_infrared_bands_[cm⁻¹,km/mol]": [[969, 164], [2005, 950], [2027, 2128], [2047, 834], [2129, 351]], "atoms_Å": "Cr 0.000 0.000 0.000; C -1.874 0.011 -0.031; O -3.015 0.059 -0.112; C -0.009 1.180 -1.364; O -0.014 1.958 -2.214; C 0.008 -1.423 -1.183; O 0.012 -2.270 -1.955; C 1.873 0.036 -0.034; O 3.013 0.100 -0.116; C 0.053 1.171 3.335; P -0.005 1.714 1.592; C 1.381 2.891 1.498; C -1.444 2.829 1.573; H 0.049 2.026 4.013; H 0.956 0.585 3.507; H -0.812 0.543 3.553; H 2.324 2.363 1.637; H 1.392 3.348 0.507; H 1.287 3.673 2.254; H -1.345 3.615 2.323; H -1.529 3.282 0.585; H -2.354 2.259 1.763"}}, {"species": "CO", "name": "carbon monoxide", "formula": "CO", "smiles": "[C-]#[O+]", "spin": "singlet"}], "notes_on_the_results": {"doubts": ["The DFT code warned of Cr(CO)5(PMe3) in CCSD(T) (failed full ci check), so that method's value is less sure."]}, "run_times": ["search over shapes, conformers and spins, with the learned potential OrbMol-v2, 3 runs (2 to 24 atoms): 11 to 322 s each on 4 vCPUs (AMD EPYC, Intel Xeon).", "PBE0-D3(BJ) relaxations and vibrations, in the DFT code, 2 runs (22 to 24 atoms): 1,335 to 2,339 s each on 16 vCPUs (AMD EPYC).", "single points in four functionals, with PBE0's charges and bond orders, in the DFT code, 2 runs (22 to 24 atoms): 270 to 642 s each on 16 vCPUs (AMD EPYC).", "PBE0-D3(BJ) relaxations and vibrations, in the DFT code (2 atoms): 6 s on 4 vCPUs (AMD EPYC).", "single points in four functionals, with PBE0's charges and bond orders, in the DFT code (2 atoms): 9 s on 4 vCPUs (AMD EPYC).", "CCSD(T) in a triple-zeta basis, and MP2 in a quadruple-zeta one, in the DFT code, 2 runs (22 to 24 atoms): 55 to 77 s each on one H200.", "CCSD(T) in a triple-zeta basis, and MP2 in a quadruple-zeta one, in the DFT code (2 atoms): 3 s on 4 vCPUs (AMD EPYC).", "PBE0-D3(BJ) single points of the two unrelaxed fragments, in the DFT code (22 atoms): 69 s on 8 vCPUs (AMD EPYC)."]}